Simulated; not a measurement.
{"material": "amorphous Ti₀.₉Sm₀.₁O₁.₉₅ on Si", "family": "amorphous insulators on silicon, germanium and other cubic channels", "design": {"channel": "Si", "host": "Ti", "guest": "Sm", "share": 0.1, "nitrogen": 0}, "what": "one cell of amorphous Ti₀.₉Sm₀.₁O₁.₉₅", "formula": "Sm4Ti31O68", "method": "Quenched from the melt with the learned potential PET-MAD, which also gave the vibrations, and relaxed with its cell in r²SCAN (our DFT code). The gap with vibrations is from one snapshot, so its difference from the gap at rest is noisy. A gap is at Γ. It passes over one filled level for every 20 anions, and up to as many empty ones that are spread over fewer than ten atoms. Our DFT code is version 0.2.0, and VASP is version 6.6.1, in our patched build r10. PET-MAD gives forces in two ways, as the gradient of its energy and by a quicker direct prediction, which needn't agree with it. This cell was quenched with the gradient, and the glasses in the method's own check against measurements with the direct forces. The optical permittivity is from r²SCAN in VASP.", "check_against_measurements": {"summary": "This method failed its check, against internal photoemission from one group on 12 channels and photoemission from seven groups on silicon. Between channels, a change in the insulator's conduction edge over the channel's valence edge was 0.68 eV off (root mean square), where 0.5 was allowed and predicting no change gives 0.70. A change of insulator was 0.69 eV off for electrons, against 0.64, and 0.87 for holes, against 0.92. Without silica, both were about twice as far off as predicting no change. Against internal photoemission, the conduction edges of insulators other than silica lay 0.5 eV too low on silicon, on average, and 0.5 eV too high on germanium. Barriers for holes were 0.7 eV too high on average, and Al₂O₃'s and HfO₂'s on silicon 0.9 to 2.3 eV too high. Nine of the alloy channels weren't compared, SiGe among them. The channel's gap, which the barrier for electrons subtracts, is unchecked, as are the density, the permittivity and the bonds.", "properties": {}}, "known_limit": "Where our DFT code holds a lanthanide's 4f shell in the core, it uses pslibrary's PAW files with an added f projector. That projector was set by agreement with VASP, so a repeat in VASP isn't wholly independent.", "caveats": ["The learned potential treated Sm as Y. DFT has Sm with its 4f shell in the core, so the edges leave out any 4f levels.", "By our own rule, a cell is partly crystallised if its cations' strongest Bragg peak is over half a perfect crystal's. Glassy ones have 0.15 to 0.4 of it, and some lie between.", "The hybrid's gaps of these glasses can miss those of real films by about 2 eV either way. Silica's is 9.9 eV against a measured 8.9 (Afanas'ev and Stesmans, 2000)."], "quench_ps": 14.1, "partly_crystallised": false, "density_g_cm3": 3.733, "optical_permittivity_zz": 4.335, "gap_ev": {"r2scan": 3.288, "hse06": 4.473, "dielectric_dependent_pbe0": 5.052, "dielectric_dependent_pbe0_with_vibrations": 4.781}, "cations": {"Sm": {"anions_around": 7.5, "median_bond_angstrom": 2.379}, "Ti": {"anions_around": 5.452, "median_bond_angstrom": 1.923}}, "largest_force_left_ev_angstrom": 0.043, "structure_from_learned_potential": {"lattice_angstrom": [[11.285, 0.0, 0.0], [0.0, 11.285, 0.0], [0.0, 0.0, 11.285]], "sites_fractional": [["O", 0.6143, 0.4177, 0.7], ["Ti", 0.77, 0.4017, 0.6824], ["Ti", 0.4218, 0.9548, 0.5712], ["O", 0.8004, 0.4844, 0.5112], ["Ti", 0.5625, 0.2841, 0.075], ["O", 0.9582, 0.1254, 0.6139], ["O", 0.6681, 0.3247, 0.9363], ["Ti", 0.0805, 0.1097, 0.9333], ["O", 0.2615, 0.6288, 0.02], ["O", 0.7529, 0.6491, 0.0013], ["Ti", 0.0178, 0.2456, 0.5282], ["O", 0.0898, 0.0015, 0.7952], ["O", 0.8911, 0.204, 0.1435], ["O", 0.342, 0.8713, 0.4633], ["Ti", 0.3244, 0.6623, 0.1815], ["Ti", 0.3829, 0.1968, 0.8877], ["O", 0.6448, 0.2049, 0.1861], ["O", 0.2063, 0.2313, 0.151], ["Ti", 0.704, 0.4863, 0.9708], ["O", 0.73, 0.736, 0.7451], ["O", 0.9859, 0.6758, 0.7847], ["Ti", 0.2647, 0.4717, 0.3814], ["O", 0.3104, 0.3081, 0.3627], ["O", 0.6243, 0.6243, 0.273], ["O", 0.7648, 0.9951, 0.7548], ["O", 0.5583, 0.5442, 0.9031], ["O", 0.4796, 0.0728, 0.8479], ["O", 0.1004, 0.5778, 0.5908], ["O", 0.9764, 0.3866, 0.6067], ["O", 0.7553, 0.8123, 0.2708], ["Ti", 0.833, 0.6789, 0.8565], ["Ti", 0.1994, 0.8644, 0.7726], ["Ti", 0.5024, 0.9173, 0.8268], ["O", 0.3079, 0.4939, 0.523], ["O", 0.8589, 0.4088, 0.9988], ["O", 0.9292, 0.5691, 0.3096], ["O", 0.3454, 0.9199, 0.7321], ["Ti", 0.033, 0.6059, 0.1936], ["O", 0.5621, 0.9037, 0.6753], ["Ti", 0.259, 0.1868, 0.462], ["O", 0.7342, 0.2735, 0.5691], ["O", 0.3701, 0.5291, 0.794], ["O", 0.4346, 0.78, 0.8923], ["O", 0.233, 0.1524, 0.9025], ["O", 0.9122, 0.0894, 0.8828], ["Ti", 0.9873, 0.5095, 0.4903], ["Sm", 0.7734, 0.6653, 0.3921], ["O", 0.9077, 0.8717, 0.6459], ["O", 0.1173, 0.8183, 0.9386], ["Ti", 0.6743, 0.9269, 0.3557], ["Ti", 0.7694, 0.9749, 0.9332], ["O", 0.6189, 0.3974, 0.3644], ["Ti", 0.8333, 0.2479, 0.9339], ["Ti", 0.1316, 0.6531, 0.9083], ["O", 0.3913, 0.5503, 0.293], ["Ti", 0.025, 0.7225, 0.6326], ["O", 0.0683, 0.0156, 0.0607], ["O", 0.6369, 0.4478, 0.1161], ["Ti", 0.9359, 0.0139, 0.7244], ["Ti", 0.4855, 0.4156, 0.8025], ["O", 0.1229, 0.4811, 0.8647], ["O", 0.5517, 0.9076, 0.2359], ["O", 0.7228, 0.1225, 0.991], ["O", 0.3556, 0.0984, 0.5567], ["Ti", 0.7557, 0.3409, 0.4355], ["Ti", 0.9908, 0.8711, 0.047], ["O", 0.8821, 0.8402, 0.9156], ["O", 0.3422, 0.08, 0.3068], ["Sm", 0.0418, 0.2716, 0.2456], ["O", 0.8316, 0.9552, 0.0908], ["Ti", 0.3491, 0.2137, 0.1993], ["Ti", 0.7741, 0.1054, 0.1649], ["O", 0.2223, 0.6994, 0.7836], ["Sm", 0.219, 0.4384, 0.6906], ["Ti", 0.4137, 0.6314, 0.9297], ["Ti", 0.4068, 0.9308, 0.3218], ["O", 0.3334, 0.8117, 0.2266], ["O", 0.1815, 0.6055, 0.2629], ["O", 0.7964, 0.5227, 0.8093], ["O", 0.1343, 0.8418, 0.6295], ["Ti", 0.7341, 0.8631, 0.6537], ["O", 0.3759, 0.2991, 0.7493], ["O", 0.099, 0.425, 0.3996], ["Ti", 0.0217, 0.4309, 0.987], ["O", 0.0015, 0.6047, 0.0145], ["O", 0.4333, 0.1629, 0.0648], ["O", 0.7134, 0.8304, 0.495], ["O", 0.7633, 0.0529, 0.3226], ["Sm", 0.6349, 0.7631, 0.1232], ["O", 0.927, 0.6751, 0.5141], ["O", 0.8297, 0.2872, 0.7821], ["O", 0.1797, 0.2673, 0.5828], ["O", 0.4511, 0.3506, 0.1831], ["O", 0.1085, 0.1603, 0.4035], ["O", 0.469, 0.6486, 0.0923], ["O", 0.4489, 0.3402, 0.9461], ["Ti", 0.5466, 0.4845, 0.2537], ["O", 0.9077, 0.287, 0.3967], ["O", 0.0129, 0.7713, 0.1677], ["O", 0.0206, 0.2662, 0.9507], ["O", 0.5318, 0.9756, 0.4439], ["O", 0.0644, 0.4369, 0.1419], ["O", 0.6287, 0.8931, 0.9428]]}, "structure_after_r2scan": {"lattice_angstrom": [[11.392, 0.17, -0.128], [0.17, 11.398, -0.069], [-0.128, -0.069, 10.877]], "sites_fractional": [["O", 0.6071, 0.4134, 0.6956], ["Ti", 0.7564, 0.3867, 0.66], ["Ti", 0.4222, 0.946, 0.5726], ["O", 0.8115, 0.4697, 0.5148], ["Ti", 0.5848, 0.2818, 0.085], ["O", 0.9481, 0.1242, 0.6045], ["O", 0.666, 0.3273, 0.9304], ["Ti", 0.0846, 0.1147, 0.9299], ["O", 0.2418, 0.6316, 0.0296], ["O", 0.7421, 0.6516, 0.0017], ["Ti", 0.0196, 0.236, 0.521], ["O", 0.0855, 0.0053, 0.7904], ["O", 0.9087, 0.2029, 0.1347], ["O", 0.3381, 0.8718, 0.4581], ["Ti", 0.3109, 0.6558, 0.1891], ["Ti", 0.3878, 0.1941, 0.9022], ["O", 0.6924, 0.2495, 0.2343], ["O", 0.2397, 0.2501, 0.1325], ["Ti", 0.6992, 0.4957, 0.9601], ["O", 0.741, 0.7371, 0.7454], ["O", 0.9886, 0.6836, 0.7803], ["Ti", 0.2587, 0.4672, 0.3862], ["O", 0.3078, 0.3015, 0.3692], ["O", 0.5735, 0.6546, 0.2779], ["O", 0.7629, 0.9985, 0.7558], ["O", 0.5515, 0.5479, 0.8952], ["O", 0.4774, 0.0689, 0.8536], ["O", 0.0947, 0.578, 0.5889], ["O", 0.9962, 0.3775, 0.6073], ["O", 0.7409, 0.8001, 0.2532], ["Ti", 0.8397, 0.6727, 0.8657], ["Ti", 0.1979, 0.8648, 0.775], ["Ti", 0.5002, 0.9134, 0.8353], ["O", 0.3063, 0.4893, 0.5321], ["O", 0.8534, 0.407, 0.0047], ["O", 0.9229, 0.5666, 0.2995], ["O", 0.3451, 0.9115, 0.7395], ["Ti", 0.0267, 0.6128, 0.1918], ["O", 0.5616, 0.8949, 0.6821], ["Ti", 0.2622, 0.1737, 0.4608], ["O", 0.7166, 0.2716, 0.5365], ["O", 0.3603, 0.5107, 0.8036], ["O", 0.4497, 0.7783, 0.9214], ["O", 0.2393, 0.1464, 0.9042], ["O", 0.9076, 0.0948, 0.8891], ["Ti", 0.9821, 0.5026, 0.4904], ["Sm", 0.7479, 0.6424, 0.387], ["O", 0.9069, 0.876, 0.6401], ["O", 0.11, 0.8241, 0.935], ["Ti", 0.6762, 0.917, 0.3438], ["Ti", 0.7743, 0.9811, 0.9407], ["O", 0.6487, 0.4567, 0.358], ["Ti", 0.8294, 0.2535, 0.9353], ["Ti", 0.1239, 0.6589, 0.9055], ["O", 0.3768, 0.5367, 0.2941], ["Ti", 0.0162, 0.7231, 0.6218], ["O", 0.0802, 0.0252, 0.0627], ["O", 0.6362, 0.4576, 0.1119], ["Ti", 0.9286, 0.0179, 0.721], ["Ti", 0.4878, 0.4057, 0.812], ["O", 0.1141, 0.4917, 0.8608], ["O", 0.5492, 0.9271, 0.2221], ["O", 0.715, 0.1382, 0.0187], ["O", 0.3642, 0.0926, 0.5634], ["Ti", 0.7506, 0.3272, 0.3935], ["Ti", 0.994, 0.8837, 0.0524], ["O", 0.8778, 0.8465, 0.9237], ["O", 0.3429, 0.0799, 0.3053], ["Sm", 0.0653, 0.2731, 0.2301], ["O", 0.8499, 0.9738, 0.0991], ["Ti", 0.37, 0.2182, 0.208], ["Ti", 0.7917, 0.1182, 0.1798], ["O", 0.2456, 0.7021, 0.8072], ["Sm", 0.2068, 0.4195, 0.6913], ["Ti", 0.392, 0.629, 0.9232], ["Ti", 0.4105, 0.9306, 0.3165], ["O", 0.3515, 0.804, 0.215], ["O", 0.1724, 0.6127, 0.2753], ["O", 0.7988, 0.5253, 0.811], ["O", 0.1379, 0.8293, 0.6295], ["Ti", 0.7343, 0.8618, 0.6531], ["O", 0.3829, 0.2875, 0.76], ["O", 0.0984, 0.42, 0.3953], ["Ti", 0.0125, 0.4376, 0.9777], ["O", 0.9824, 0.6131, 0.005], ["O", 0.4696, 0.1595, 0.0821], ["O", 0.7099, 0.823, 0.4909], ["O", 0.7689, 0.0401, 0.3275], ["Sm", 0.5893, 0.7643, 0.1032], ["O", 0.9132, 0.6671, 0.5103], ["O", 0.827, 0.2874, 0.7744], ["O", 0.1799, 0.244, 0.5874], ["O", 0.4783, 0.3418, 0.2093], ["O", 0.1124, 0.1513, 0.3944], ["O", 0.4462, 0.6081, 0.0891], ["O", 0.4568, 0.3378, 0.9654], ["Ti", 0.5376, 0.5042, 0.2412], ["O", 0.9118, 0.2858, 0.3866], ["O", 0.0159, 0.7784, 0.1703], ["O", 0.0276, 0.2742, 0.9448], ["O", 0.5297, 0.9617, 0.4423], ["O", 0.0712, 0.4499, 0.1317], ["O", 0.635, 0.9065, 0.9464]]}, "run_times": ["r²SCAN and HSE06 on the channel's crystal in our DFT code (8 atoms): 26 s on 16 vCPUs (Intel Xeon).", "melt and quench of the insulator on the channel with PET-MAD, 10 runs (219 atoms): 432 to 1,311 s each on 16 vCPUs (AMD EPYC, Intel Xeon).", "r²SCAN relaxation of the stack in our DFT code, 10 runs (219 atoms): 181 to 573 s each on 16 vCPUs (Intel Xeon).", "melt, quench and vibrations of the glass with PET-MAD, on its energy's gradient, 6 runs (103 atoms): 3,541 to 3,720 s each on 4 vCPUs (AMD EPYC).", "r²SCAN relaxation of the glass in our DFT code, 6 runs (103 atoms): 161 to 478 s each on 16 vCPUs (AMD EPYC).", "levels of the glass in our DFT code, once with HSE06 and twice with dielectric-dependent PBE0, 6 runs (103 atoms): 294 to 560 s each on 16 vCPUs (AMD EPYC, Intel Xeon)."]}